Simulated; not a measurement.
{"series": "Grain boundaries in HfO2 (monoclinic): twins by 180° about the boundary's normal", "what_changes": "the plane", "about": "These values are gathered from the members' own records, and the series may have further members that aren't given here. A pair of members is compared in the methods that have both. The methods disagree on it if two put it in opposite orders, each by more than any stated margin, and it's otherwise too close to tell if one is within that margin. Signs are counted likewise. A percentage is null where the mean size is within the margin. Agreement between methods doesn't show that they're right.", "quantities": [{"quantity": "the boundary's energy, in J/m²"}, {"quantity": "the work of separation, in J/m²"}, {"quantity": "the excess volume, in Å³/Å²", "methods_and_checks": [{"for": ["(001) twin boundary", "(100) twin boundary", "(011) twin boundary", "(-111) twin boundary", "(111) twin boundary", "(-201) twin boundary", "(021) twin boundary", "(120) twin boundary", "(-211) twin boundary", "(102) twin boundary", "(-121) twin boundary", "(121) twin boundary", "(112) twin boundary", "(211) twin boundary", "(-212) twin boundary", "(-122) twin boundary", "(-221) twin boundary", "(-103) twin boundary", "(-301) twin boundary", "(122) twin boundary", "(013) twin boundary", "(221) twin boundary", "(-113) twin boundary", "(031) twin boundary", "(130) twin boundary", "(-311) twin boundary", "(212) twin boundary", "(310) twin boundary", "(-131) twin boundary", "(103) twin boundary"], "about": "DFT at 0 K in the DFT code, on the lowest form that a search with potentials found, but for any that was set aside. r²SCAN relaxed it, and HSE06 and PBEsol are single points, scaled to their own bulk volumes. The boundary has the crystal's own composition. The parted faces keep the boundary's repeat, with no larger reconstruction, and may keep part of the boundary. A larger repeat or a further search may find a weaker cut. Too few measurements could be compared to pass or fail our energies of oxides' boundaries. The mean error of r²SCAN was 0.83 J/m² for 2 loosely measured polycrystals, MgO and Al₂O₃ (45% of their size). Two or three ordered boundaries stood for each."}, {"for": ["(-101) twin boundary", "(110) twin boundary", "(101) twin boundary", "(012) twin boundary", "(210) twin boundary", "(201) twin boundary"], "about": "DFT at 0 K in the DFT code, on the lowest form that a search with potentials found, but for any that was set aside. r²SCAN relaxed it, and HSE06 and PBEsol are single points, scaled to their own bulk volumes. The boundary has the crystal's own composition. The parted faces keep the boundary's repeat, or a small multiple of it, with no larger reconstruction, and may keep part of the boundary. A larger repeat or a further search may find a weaker cut. Too few measurements could be compared to pass or fail our energies of oxides' boundaries. The mean error of r²SCAN was 0.83 J/m² for 2 loosely measured polycrystals, MgO and Al₂O₃ (45% of their size). Two or three ordered boundaries stood for each."}], "members": [{"member": "(001) twin boundary", "note": "The grains are distorted even in their middles (an atom's neighbours lie up to 0.14 Å from their places), so the two boundaries interact. ", "r²SCAN": 0.12}, {"member": "(100) twin boundary", "note": "On average its cut runs about 3 Å to one side of the boundary's plane, so one face may keep most or all of the boundary.", "r²SCAN": 0.02}, {"member": "(-101) twin boundary", "r²SCAN": 0.06}, {"member": "(011) twin boundary", "note": "The grains are distorted even in their middles (an atom's neighbours lie up to 0.22 Å from their places), so the two boundaries interact. ", "r²SCAN": -0.14}, {"member": "(110) twin boundary", "note": "A lower candidate was set aside, since its grains had distorted to their middles or its relaxation hadn't ended.", "r²SCAN": 0.09}, {"member": "(101) twin boundary", "r²SCAN": 0.1}, {"member": "(-111) twin boundary", "r²SCAN": -0.03}, {"member": "(111) twin boundary", "r²SCAN": 0.11}, {"member": "(-201) twin boundary", "r²SCAN": 0.6}, {"member": "(012) twin boundary", "note": "Few or none of the search's random starts led straight to this form, so a lower one may well exist. The grains are distorted even in their middles (an atom's neighbours lie up to 0.25 Å from their places), so the two boundaries interact. 74% of the cell's atoms fit neither grain, so this is a wide layer, perhaps of another phase, whose energy needn't be a sharp boundary's and may depend on the cell.", "r²SCAN": 0.61}, {"member": "(021) twin boundary", "r²SCAN": 0.18}, {"member": "(120) twin boundary", "note": "Few or none of the search's random starts led straight to this form, so a lower one may well exist.", "r²SCAN": 0.02}, {"member": "(210) twin boundary", "note": "Few or none of the search's random starts led straight to this form, so a lower one may well exist.", "r²SCAN": 0.06}, {"member": "(-211) twin boundary", "r²SCAN": 0.3}, {"member": "(102) twin boundary", "r²SCAN": 0.29}, {"member": "(-121) twin boundary", "r²SCAN": 0.54}, {"member": "(201) twin boundary", "r²SCAN": 0.43}, {"member": "(121) twin boundary", "r²SCAN": 0.15}, {"member": "(112) twin boundary", "note": "Few or none of the search's random starts led straight to this form, so a lower one may well exist.", "r²SCAN": 0.56}, {"member": "(211) twin boundary", "note": "The grains are distorted even in their middles (an atom's neighbours lie up to 0.14 Å from their places), so the two boundaries interact. ", "r²SCAN": 0.12}, {"member": "(-212) twin boundary", "note": "The grains are distorted even in their middles (an atom's neighbours lie up to 0.17 Å from their places), so the two boundaries interact. ", "r²SCAN": 0.27}, {"member": "(-122) twin boundary", "r²SCAN": -0.02}, {"member": "(-221) twin boundary", "note": "The grains are distorted even in their middles (an atom's neighbours lie up to 0.18 Å from their places), so the two boundaries interact. ", "r²SCAN": 0.42}, {"member": "(-103) twin boundary", "note": "Few or none of the search's random starts led straight to this form, so a lower one may well exist. The grains are distorted even in their middles (an atom's neighbours lie up to 0.24 Å from their places), so the two boundaries interact. ", "r²SCAN": 0.63}, {"member": "(-301) twin boundary", "note": "Few or none of the search's random starts led straight to this form, so a lower one may well exist.", "r²SCAN": 0.56}, {"member": "(122) twin boundary", "r²SCAN": 0.06}, {"member": "(013) twin boundary", "note": "Few or none of the search's random starts led straight to this form, so a lower one may well exist. With all its atoms free, the cleaved cell's thin grains or its second boundary changed, and r²SCAN's work of separation was 2.22 J/m². So the half of it around that boundary was held, which can leave the work a few per cent high. The grains are distorted even in their middles (an atom's neighbours lie up to 0.21 Å from their places), so the two boundaries interact. ", "r²SCAN": 0.28}, {"member": "(221) twin boundary", "r²SCAN": 0.28}, {"member": "(-113) twin boundary", "note": "The grains are distorted even in their middles (an atom's neighbours lie up to 0.19 Å from their places), so the two boundaries interact. ", "r²SCAN": 0.13}, {"member": "(031) twin boundary", "r²SCAN": 0.3}, {"member": "(130) twin boundary", "note": "Few or none of the search's random starts led straight to this form, so a lower one may well exist.", "r²SCAN": 0.29}, {"member": "(-311) twin boundary", "r²SCAN": -0.08}, {"member": "(212) twin boundary", "r²SCAN": 0.44}, {"member": "(310) twin boundary", "note": "Few or none of the search's random starts led straight to this form, so a lower one may well exist.", "r²SCAN": 0.41}, {"member": "(-131) twin boundary", "r²SCAN": 0.22}, {"member": "(103) twin boundary", "note": "Few or none of the search's random starts led straight to this form, so a lower one may well exist. The grains are distorted even in their middles (an atom's neighbours lie up to 0.29 Å from their places), so the two boundaries interact. ", "r²SCAN": 0.7}]}]}